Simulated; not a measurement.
{"formula": "Ag3Cu4F12", "space_group": "I4/mmm", "property": "magnetic moments under pressure", "method": {"name": "r²SCAN, from cells of slightly less and more volume with the shape and atoms relaxed, at 0 K", "program": "dft", "known_error": "In our tests of r²SCAN on three strongly magnetic metals, the net moment's fall with pressure was within 12% of the measured one in two of them, but three times too small in YFe₂, and in 29 crystals whose d ln m/d ln V was 1 or more, another meta-GGA found no magnetic order in half, and typically differed by a factor of two in the rest."}, "notes": ["The remaining notes are on the crystal's structure and ground state.", "Without a U, r²SCAN can turn an insulating oxide or halide with moments into a metal.", "r²SCAN can give a metal moments that are too large, or that the real one lacks, and can choose the wrong order."], "caution": "Some of these results are doubtful; see the notes after them.", "structure": {"cell": {"a": 7.919, "c": 7.463}, "sites": [["Ag", "2a", 0, 0, 0], ["Ag", "4c", 0, 0.5, 0], ["Cu", "8f", 0.25, 0.25, 0.25], ["F", "8h", 0.2826, 0.2826, 0], ["F", "16n", 0, 0.2569, 0.2097]], "relaxed_in": "r²SCAN", "starting_structure": "a calculated one from the Alexandria database"}, "values": {"log_moment_slope_with_log_volume": -0.05, "hydrostatic_bulk_modulus_GPa": 91.5}, "ground_state": {"method": "r²SCAN", "program": "dft", "energy_above_hull_meV_per_atom": 20, "magnetic_order": "antiferromagnetic", "kind_of_order_is_decided_in_this_method": false}, "notes_on_the_results": {"notes": ["With 2% less and more volume (steps of 0.02 in ln V), and the shape and atoms relaxed, in the same magnetic order, the pressure changes by +1.91 and −1.75 GPa, which is a bulk modulus of 91.5 GPa. Each 1% of volume changes a by 0.32% and c by 0.37%.", "The integral of the spin density's size, which is 0.24 μB per atom, changes by +0.11% when squeezed and by −0.10% when stretched, so d ln m/d ln V is −0.05.", "Its elastic constants didn't settle whether the structure is mechanically stable, and these results are for it with its symmetry kept.", "The remaining notes are on the crystal's structure and ground state.", "The crystal's relaxation began in space group Im-3 with 19 atoms in the primitive cell, and didn't keep that symmetry.", "The magnetic order is undecided, since the states that were compared may fill their orbitals differently.", "Against the structure on which the magnetic orders were first compared, the lowest one's relaxation strains the crystal by up to 4.0% and shifts atoms by up to 0.41 Å."]}, "run_times": {"this_property": ["r²SCAN relaxation in a fixed cell, 8 runs (38 atoms, 200 k-points, spin-polarised): from 1.9 min (3 steps) to 3.2 min (5 steps) on 16 vCPUs (AMD EPYC), summing to 20 min."]}}